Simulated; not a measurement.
{"subject": "Diffusion of Sb along the coincidence interface of Cu(111) with β-Si3N4(0001)", "series": ["Solutes and the host's own atoms diffusing along the coincidence interface of Cu(111) with β-Si3N4(0001), in which the moving element changes", "Diffusion of Sb along interfaces of Cu (fcc), in which the liner or cap changes"], "method": "Plane-wave PAW r²SCAN, at a cutoff of 510 eV, with no spin–orbit coupling, zero-point energy, tunnelling or entropy. The periodic cell has 116 sites and one defect, 7.6 Å from its images. Its size is fixed, as are the atoms at its second interface, 14.0 Å away through the Cu and 11.9 Å on the other side. The perfect crystal's cell has 108 sites, and meshes that are about as dense. A learned potential proposed the defect's forms and the hops between them, some of several atoms at once, from 4.5 Å into the Cu, where heights are negative, to 1.0 Å beyond the interface. The guest wasn't tried on the sites of the Si3N4 or inside that, where it may lie lower. An optimiser of ours then relaxed on r²SCAN's forces the forms that might be lowest, and the forms and saddles of the lowest routes, aiming at 0.03 eV/Å, on 6 k-points and with a Gaussian smearing of 0.25 eV. Those runs had no spin. It passed by those of the host's hops that the potential, corrected by the case's DFT results, put about 0.3 eV or more under their route's top. Hops in which atoms pass from site to site in a ring round the cell were left out. Each relaxed hop was traced from end to end, in steps that move no atom by more than about 1 Å, so a short one may have no points but its ends and its top. No frequencies were calculated. Each energy is a single point on 42 k-points, with a search for lower electronic states, extrapolated from a smearing of 0.15 eV. There the program solves a few k-points and interpolates to the rest, and the search's trials take a coarser mesh. The other methods are such single points on r²SCAN's deciding structures, on 42 k-points, scaled to their own volume of Cu: PBEsol (480 eV, lengths × 0.9964) and RPBE (480 eV, lengths × 1.0269). Lengths, charges and moments are r²SCAN's. A route is a chain of hops that carries Sb on without end, at least partly along the named direction, and its migration barrier is its highest point over that defect's lowest form. A guest and its vacancy or extra atom travel together, within about half the cell's width, so routes on which they part are left out. Each activation energy counts from the lowest state in its own cell, so where the interface binds the mover it can have a higher one than the crystal and still carry more. An activation energy adds the cost of forming that defect from the lowest state of Sb in the same cell, with the host's atoms taken from or given to the perfect crystal.", "known_errors": "In random cases without a gap, a second search, twice as hard and on another potential, changed the easiest direction's value by 0.03 eV on average (2% of the mean value), and by over 0.1 eV in 4 of 32, and the other direction's by 0.02 eV on average (1% of the mean value), and by over 0.1 eV in 3 of 32. In tests, mostly of metals' grain boundaries, a new search in a cell of about twice the area changed the easiest direction's value by 0.15 eV on average (8% of the mean value), and by over 0.1 eV in 7 of 12, and the other direction's by 0.13 eV on average (6% of the mean value), and by over 0.1 eV in 3 of 11. One ordered boundary or interface at 0 K isn't a real one, which is more disordered and has many routes.", "lab_check": "This sort missed its lab check, of activation energies along wires' interfaces. Differences between liners or caps were off by 0.39 eV, or 128% of their measured size. Real liners and caps are often amorphous, and ours are crystals.", "clean_interface": {"method": "r²SCAN", "surface_cells_of_wire_and_partner": [9, 1], "angle_between_their_shortest_lattice_vectors_deg": 0.0, "wire_strain_percent": 0, "partner_principal_strains_percent": [-0.3, -0.3], "wire_thickness_A": 14.0, "partner_thickness_A": 11.8, "wire_atoms_in_a_full_layer": 9, "wire_atoms_added_at_the_interface": -3, "wires_outer_layers": [{"atoms": 6, "spacing_from_the_partners_first_layer_A": 1.36}], "pairs_across_the_interface": {"Cu-N": {"shortest_A": 2.0, "within_2.44_A": {"pairs_per_nm2": 12.0, "mean_A": 2.01}}, "Cu-Si": {"shortest_A": 2.43, "within_2.92_A": {"pairs_per_nm2": 12.0, "mean_A": 2.51}}}, "work_of_parting_one_layer_within_the_wire_J_m2": 2.68, "found_by": "learned potentials' searches over translations and the number of the wire's atoms, with the lowest forms relaxed in r²SCAN. The orientation and termination were chosen, and the interface was kept sharp."}, "doubts": ["Some of these results are doubtful; see the notes after them."], "in_the_perfect_crystal": [{"defect": "Sb on a site", "searched": {"PET-MAD": {"starts": 5, "forms": 1}, "r²SCAN": {"forms": 1}}, "forms": [{"form": "A", "Sb": {"neighbours_A": {"Cu": [2.62, 2.62, 2.62, 2.62, 2.62, 2.62, 2.62, 2.62, 2.62, 2.62, 2.62, 2.62]}, "next_atom_beyond_those_A": 3.6, "Voronoi_volume_A3": 12.7, "from_the_nearest_Cu_site_A": 0.0, "Bader_charge_e": 0.08}, "over_the_lowest_form_eV": {"r²SCAN": 0.0}}], "lowest_form_over_the_lowest_state_of_Sb_here_eV": {"r²SCAN": 0.0, "PBEsol": 0.0, "RPBE": 0.0}}, {"defect": "Sb in place of Cu, with one Cu vacancy", "searched": {"PET-MAD": {"starts": 20, "forms": 5, "paths": 9}, "r²SCAN": {"forms": 2, "paths": 2, "further_tops_looked_at": 1}}, "forms": [{"form": "A", "Sb": {"neighbours_A": {"Cu": [2.56, 2.56, 2.56, 2.56, 2.61, 2.61, 2.68, 2.68, 2.69, 2.69, 2.72]}, "next_atom_beyond_those_A": 3.44, "Voronoi_volume_A3": 14.0, "from_the_nearest_Cu_site_A": 0.18, "Bader_charge_e": 0.09}, "emptiest_Cu_site_before_it_was_emptied": {"neighbours_A": {"Cu": [2.53, 2.53, 2.53, 2.53, 2.53, 2.53, 2.53, 2.53, 2.53, 2.53, 2.53, 2.53]}, "next_atom_beyond_those_A": 3.58, "Voronoi_volume_A3": 11.4}, "nearest_atom_to_that_site_now_A": 2.34, "Sb_to_that_A": 2.34, "over_the_lowest_form_eV": {"r²SCAN": 0.0}}, {"form": "B", "Sb": {"neighbours_A": {"Cu": [2.61, 2.62, 2.62, 2.62, 2.62, 2.62, 2.62, 2.63, 2.63, 2.63, 2.63, 2.63]}, "next_atom_beyond_those_A": 3.58, "Voronoi_volume_A3": 12.8, "from_the_nearest_Cu_site_A": 0.02, "Bader_charge_e": 0.09}, "emptiest_Cu_site_before_it_was_emptied": {"neighbours_A": {"Cu": [2.53, 2.53, 2.53, 2.53, 2.53, 2.53, 2.53, 2.53, 2.53, 2.53, 2.53, 2.53]}, "next_atom_beyond_those_A": 3.58, "Voronoi_volume_A3": 11.4}, "nearest_atom_to_that_site_now_A": 2.43, "Sb_to_that_A": 4.36, "over_the_lowest_form_eV": {"r²SCAN": 0.42}}], "lowest_form_over_the_lowest_state_of_Sb_here_eV": {"r²SCAN": 0.73, "PBEsol": 0.84, "RPBE": 0.66}, "main_hops": [{"hop": 1, "between_forms": ["A", "A"], "atoms_that_move_A": [["Sb", 2.16]], "Sb_at_the_top": {"neighbours_A": {"Cu": [2.45, 2.45, 2.45, 2.45, 2.8, 2.8, 2.8, 2.8]}, "next_atom_beyond_those_A": 3.33, "Voronoi_volume_A3": 15.6, "Bader_charge_e": 0.16}, "top_over_its_two_ends_eV": {"r²SCAN": [0.56, 0.56]}, "top_over_the_lowest_form_eV": {"r²SCAN": 0.56}}, {"hop": 2, "between_forms": ["A", "B"], "atoms_that_move_A": [["Cu", 2.42]], "Cu_at_the_top": {"neighbours_A": {"Cu": [2.33, 2.34, 2.35, 2.36]}, "next_atom_beyond_those_A": 2.7, "Voronoi_volume_A3": 14.5, "Bader_charge_e": 0.08}, "top_over_its_two_ends_eV": {"r²SCAN": [0.89, 0.48]}, "top_over_the_lowest_form_eV": {"r²SCAN": 0.89}}], "lowest_route_in_any_direction": {"hops_in_a_repeat": 7, "repeat_A": 2.53, "highest_hop": 2, "migration_barrier_eV": {"r²SCAN": 0.89, "PBEsol": 0.89, "RPBE": 0.76}}}, {"defect": "Sb as an interstitial, or on a site beside an interstitial Cu atom", "not_calculated": "The learned potential put this defect's forms, and any routes that it found, over 1 eV above another's."}], "at_the_interface": [{"defect": "Sb on a site", "searched": {"PET-MAD": {"starts": 21, "forms": 5}, "r²SCAN": {"forms": 1}}, "forms": [{"form": "A", "Sb": {"height_A": -2.6, "neighbours_A": {"Cu": [2.55, 2.55, 2.58, 2.59, 2.61, 2.63, 2.65, 2.68, 2.69, 2.7]}, "next_atom_beyond_those_A": 3.43, "Voronoi_volume_A3": 14.7, "from_the_nearest_Cu_site_A": 0.18, "Bader_charge_e": 0.1}, "over_the_lowest_form_eV": {"r²SCAN": 0.0}}], "lowest_form_over_the_lowest_state_of_Sb_here_eV": {"r²SCAN": 0.0, "PBEsol": 0.0, "RPBE": 0.0}}, {"defect": "Sb in place of Cu, with one Cu vacancy", "searched": {"PET-MAD": {"starts": 102, "forms": 71, "paths": 297}, "r²SCAN": {"forms": 16, "paths": 7, "further_tops_looked_at": 15}}, "forms": [{"form": "A", "Sb": {"height_A": -2.15, "neighbours_A": {"Cu": [2.59, 2.6, 2.63, 2.64, 2.69, 2.69, 2.81, 2.94, 3.04, 3.07], "Si": [3.15], "N": [3.21]}, "next_atom_beyond_those_A": 3.44, "Voronoi_volume_A3": 16.8, "from_the_nearest_Cu_site_A": 0.64, "Bader_charge_e": 0.14}, "emptiest_Cu_site_before_it_was_emptied": {"height_A": -0.68, "neighbours_A": {"N": [2.01]}, "next_atom_beyond_those_A": 2.46, "Voronoi_volume_A3": 12.8}, "nearest_atom_to_that_site_now_A": 1.93, "Sb_to_that_A": 1.93, "over_the_lowest_form_eV": {"r²SCAN": 0.0}}, {"form": "B", "Sb": {"height_A": -2.63, "neighbours_A": {"Cu": [2.53, 2.58, 2.59, 2.61, 2.62, 2.63, 2.66, 2.69, 2.71]}, "next_atom_beyond_those_A": 3.45, "Voronoi_volume_A3": 15.7, "from_the_nearest_Cu_site_A": 0.2, "Bader_charge_e": 0.08}, "emptiest_Cu_site_before_it_was_emptied": {"height_A": -2.71, "neighbours_A": {"Cu": [2.5, 2.5, 2.51, 2.51, 2.52, 2.53, 2.53, 2.54, 2.54, 2.55, 2.55, 2.56]}, "next_atom_beyond_those_A": 3.55, "Voronoi_volume_A3": 11.4}, "nearest_atom_to_that_site_now_A": 2.32, "Sb_to_that_A": 2.57, "over_the_lowest_form_eV": {"r²SCAN": 0.52}}, {"form": "C", "Sb": {"height_A": -2.56, "neighbours_A": {"Cu": [2.54, 2.55, 2.57, 2.59, 2.6, 2.62, 2.66, 2.66, 2.7, 2.71, 2.74]}, "next_atom_beyond_those_A": 3.51, "Voronoi_volume_A3": 14.3, "from_the_nearest_Cu_site_A": 0.21, "Bader_charge_e": 0.02}, "emptiest_Cu_site_before_it_was_emptied": {"height_A": -0.68, "neighbours_A": {"N": [2.01]}, "next_atom_beyond_those_A": 2.46, "Voronoi_volume_A3": 12.8}, "nearest_atom_to_that_site_now_A": 2.08, "Sb_to_that_A": 2.32, "over_the_lowest_form_eV": {"r²SCAN": 0.58}}, {"form": "D", "Sb": {"height_A": -2.58, "neighbours_A": {"Cu": [2.54, 2.55, 2.55, 2.59, 2.59, 2.61, 2.65, 2.66, 2.69, 2.71, 2.73]}, "next_atom_beyond_those_A": 3.56, "Voronoi_volume_A3": 14.1, "from_the_nearest_Cu_site_A": 0.23, "Bader_charge_e": 0.06}, "emptiest_Cu_site_before_it_was_emptied": {"height_A": -0.68, "neighbours_A": {"N": [2.01]}, "next_atom_beyond_those_A": 2.46, "Voronoi_volume_A3": 12.8}, "nearest_atom_to_that_site_now_A": 2.13, "Sb_to_that_A": 2.32, "over_the_lowest_form_eV": {"r²SCAN": 0.63}}, {"form": "E", "Sb": {"height_A": -2.71, "neighbours_A": {"Cu": [2.51, 2.56, 2.58, 2.59, 2.62, 2.62, 2.62, 2.65, 2.67, 2.7, 2.75]}, "next_atom_beyond_those_A": 3.43, "Voronoi_volume_A3": 13.8, "from_the_nearest_Cu_site_A": 0.16, "Bader_charge_e": 0.04}, "emptiest_Cu_site_before_it_was_emptied": {"height_A": -2.75, "neighbours_A": {"Cu": [2.49, 2.49, 2.51, 2.51, 2.51, 2.51, 2.51, 2.51, 2.52, 2.56]}, "next_atom_beyond_those_A": 3.47, "Voronoi_volume_A3": 13.0}, "nearest_atom_to_that_site_now_A": 2.4, "Sb_to_that_A": 2.4, "over_the_lowest_form_eV": {"r²SCAN": 0.73}}], "lowest_form_over_the_lowest_state_of_Sb_here_eV": {"r²SCAN": 0.27, "PBEsol": 0.34, "RPBE": 0.23}, "main_hops": [{"hop": 1, "between_forms": ["B", "E"], "atoms_that_move_A": [["Sb", 2.42]], "Sb_at_the_top": {"height_A": -2.78, "neighbours_A": {"Cu": [2.45, 2.45, 2.47, 2.5, 2.73, 2.76, 2.81]}, "next_atom_beyond_those_A": 3.16, "Voronoi_volume_A3": 16.5, "Bader_charge_e": 0.11}, "top_over_its_two_ends_eV": {"r²SCAN": [0.72, 0.5]}, "top_over_the_lowest_form_eV": {"r²SCAN": 1.24}}, {"hop": 2, "between_forms": ["D", "C"], "atoms_that_move_A": [["Cu", 2.89]], "Cu_at_the_top": {"height_A": -0.13, "neighbours_A": {"N": [2.2, 2.23, 2.57], "Cu": [2.47, 2.55], "Sb": [2.55], "Si": [2.65]}, "next_atom_beyond_those_A": 3.0, "Voronoi_volume_A3": 14.8, "Bader_charge_e": 0.48}, "top_over_its_two_ends_eV": {"r²SCAN": [0.74, 0.8]}, "top_over_the_lowest_form_eV": {"r²SCAN": 1.38}}], "lowest_route_along_[-101]": {"hops_in_a_repeat": 18, "repeat_A": {"[-101]": 3.79, "[1-21]": 6.56}, "highest_hop": 2, "migration_barrier_eV": {"r²SCAN": 1.38, "PBEsol": 1.48, "RPBE": 1.23}}, "lowest_route_along_[1-21]": {"hops_in_a_repeat": 18, "repeat_A": {"[-101]": 3.79, "[1-21]": 6.56}, "highest_hop": 2, "migration_barrier_eV": {"r²SCAN": 1.38, "PBEsol": 1.48, "RPBE": 1.23}}}, {"defect": "Sb as an interstitial, or on a site beside an interstitial Cu atom", "searched": {"PET-MAD": {"starts": 177, "forms": 36, "paths": 569}, "r²SCAN": {"forms": 15, "paths": 7, "further_tops_looked_at": 25}}, "forms": [{"form": "A", "Sb": {"height_A": -2.64, "neighbours_A": {"Cu": [2.57, 2.59, 2.6, 2.6, 2.61, 2.64, 2.67, 2.67, 2.7, 2.74, 2.75]}, "next_atom_beyond_those_A": 3.45, "Voronoi_volume_A3": 14.3, "from_the_nearest_Cu_site_A": 0.15, "Bader_charge_e": 0.09}, "Cu_atom_farthest_off_a_site": {"height_A": -1.2, "neighbours_A": {"N": [2.08], "Si": [2.22], "Cu": [2.28, 2.36, 2.48, 2.48, 2.65, 2.66]}, "next_atom_beyond_those_A": 2.75, "Voronoi_volume_A3": 11.9, "from_the_nearest_Cu_site_A": 1.87}, "Sb_to_that_A": 2.75, "host_atoms_well_off_their_sites": 1, "over_the_lowest_form_eV": {"r²SCAN": 0.0}}, {"form": "B", "Sb": {"height_A": -0.84, "neighbours_A": {"N": [2.25], "Cu": [2.54, 2.57, 2.57, 2.64, 2.65, 2.74, 2.82, 2.99], "Si": [2.89]}, "next_atom_beyond_those_A": 3.25, "Voronoi_volume_A3": 14.5, "from_the_nearest_Cu_site_A": 0.2, "Bader_charge_e": 0.43}, "Cu_atom_farthest_off_a_site": {"height_A": -1.19, "neighbours_A": {"N": [1.96], "Cu": [2.33, 2.33, 2.38, 2.62, 2.67], "Si": [2.62, 2.62]}, "next_atom_beyond_those_A": 2.73, "Voronoi_volume_A3": 12.9, "from_the_nearest_Cu_site_A": 2.1}, "Sb_to_that_A": 2.99, "host_atoms_well_off_their_sites": 1, "over_the_lowest_form_eV": {"r²SCAN": 0.47}}], "lowest_form_over_the_lowest_state_of_Sb_here_eV": {"r²SCAN": 0.71, "PBEsol": 0.72, "RPBE": 0.46}, "main_hops": [{"hop": 1, "between_forms": ["one that isn't listed", "one that isn't listed"], "atoms_that_move_A": [["Cu", 2.51], ["Sb", 2.15], ["Cu", 1.13]], "Sb_at_the_top": {"height_A": -1.72, "neighbours_A": {"Cu": [2.48, 2.5, 2.53, 2.6, 2.71, 2.74, 2.87, 2.88, 3.01], "N": [3.05]}, "next_atom_beyond_those_A": 3.37, "Voronoi_volume_A3": 16.3, "Bader_charge_e": 0.16}, "top_over_the_lowest_form_eV": {"r²SCAN": 2.0}}, {"hop": 2, "between_forms": ["one that isn't listed", "one that isn't listed"], "atoms_that_move_A": [["Sb", 2.17], ["Cu", 2.16], ["Cu", 1.73]], "Sb_at_the_top": {"height_A": -1.06, "neighbours_A": {"N": [2.39], "Cu": [2.56, 2.57, 2.57, 2.58, 2.62, 2.64, 2.65]}, "next_atom_beyond_those_A": 3.13, "Voronoi_volume_A3": 15.3, "Bader_charge_e": 0.39}, "top": "Its higher end, as no barrier was found between the two.", "top_over_the_lowest_form_eV": {"r²SCAN": 2.0}}, {"hop": 3, "between_forms": ["B", "one that isn't listed"], "atoms_that_move_A": [["Cu", 1.99], ["Cu", 1.73], ["Cu", 0.95]], "Cu_at_the_top": {"height_A": -3.07, "neighbours_A": {"Cu": [2.23, 2.34, 2.35, 2.35, 2.57, 2.59, 2.64, 2.64, 2.69]}, "next_atom_beyond_those_A": 2.98, "Voronoi_volume_A3": 12.9, "Bader_charge_e": 0.02}, "top": "Its higher end, as no barrier was found between the two.", "top_over_the_lowest_form_eV": {"r²SCAN": 2.0}}, {"hop": 4, "between_forms": ["B", "A"], "atoms_that_move_A": [["Cu", 2.83], ["Sb", 2.37], ["Cu", 0.95]], "Sb_at_the_top": {"height_A": -0.88, "neighbours_A": {"N": [2.33], "Cu": [2.51, 2.55, 2.55, 2.59, 2.61, 2.65, 2.72], "Si": [2.87]}, "next_atom_beyond_those_A": 3.27, "Voronoi_volume_A3": 14.3, "Bader_charge_e": 0.33}, "top_over_its_two_ends_eV": {"r²SCAN": [1.54, 2.01]}, "top_over_the_lowest_form_eV": {"r²SCAN": 2.01}}], "lowest_route_along_[-101]": {"hops_in_a_repeat": 10, "repeat_A": {"[-101]": 3.79, "[1-21]": 6.57}, "highest_hop": 4, "migration_barrier_eV": {"r²SCAN": 2.01, "PBEsol": 2.07, "RPBE": 1.6}}, "lowest_route_along_[1-21]": {"hops_in_a_repeat": 10, "repeat_A": {"[-101]": 3.79, "[1-21]": 6.57}, "highest_hop": 4, "migration_barrier_eV": {"r²SCAN": 2.01, "PBEsol": 2.07, "RPBE": 1.6}}}], "result": {"in the perfect crystal": {"carried_in_r²SCAN_by": "Sb in place of Cu, with one Cu vacancy", "activation_energy_eV": {"r²SCAN": 1.63, "PBEsol": 1.73, "RPBE": 1.42}}, "along [-101]": {"carried_in_r²SCAN_by": "Sb in place of Cu, with one Cu vacancy", "activation_energy_eV": {"r²SCAN": 1.65, "PBEsol": 1.81, "RPBE": 1.46}}, "along [1-21]": {"carried_in_r²SCAN_by": "Sb in place of Cu, with one Cu vacancy", "activation_energy_eV": {"r²SCAN": 1.65, "PBEsol": 1.81, "RPBE": 1.46}}, "segregation_energy_eV_negative_if_bound": {"r²SCAN": -0.62, "PBEsol": -0.6, "RPBE": -0.58}, "easiest_top_over_the_lowest_state_in_the_perfect_crystal_eV": {"r²SCAN": 1.03, "PBEsol": 1.21, "RPBE": 0.88}, "easiest_direction_less_the_perfect_crystal_eV": {"r²SCAN": 0.02, "PBEsol": 0.08, "RPBE": 0.04}, "agreement": "In PBEsol the activation energy is higher along the interface. In r²SCAN and RPBE the difference is within 0.05 eV of zero. They span 0.06 eV, or 75% of the largest.", "with_the_segregation_energy_counted": {"about": "That difference plus the segregation energy is the change in the activation energy of the flux of Sb, while it's dilute and in equilibrium with the perfect crystal. A strongly bound one soon fills its sites, and then gains less.", "easiest_direction_less_the_perfect_crystal_eV": {"r²SCAN": -0.6, "PBEsol": -0.53, "RPBE": -0.53}, "agreement": "The methods agree on the sign. In r²SCAN, PBEsol and RPBE that flux has a lower activation energy along the interface. They span 0.07 eV, or 12% of the largest."}, "log10_rates": {"about": "The common logarithm of (kT/h) exp(−E/kT), per second, with that activation energy as E. The prefactor is assumed, and entropies and correlation are left out, so it may be off by a few powers of ten.", "at_100_C": {"easiest direction": {"r²SCAN": -9.4, "PBEsol": -11.6, "RPBE": -6.8, "spread": 4.8}, "perfect crystal": {"r²SCAN": -9.1, "PBEsol": -10.5, "RPBE": -6.3, "spread": 4.2}}, "at_400_C": {"easiest direction": {"r²SCAN": 0.8, "PBEsol": -0.4, "RPBE": 2.2, "spread": 2.6}, "perfect crystal": {"r²SCAN": 0.9, "PBEsol": 0.2, "RPBE": 2.5, "spread": 2.3}}}}, "structures": {"of": "Sb in place of Cu, with one Cu vacancy, at the interface, relaxed in r²SCAN", "cell_A": [[7.5849, 0.0, 0.0], [-3.7924, 6.5687, 0.0], [0.0, 0.0, 25.8632]], "interface_at_z_A": 12.93, "symbols": "Si Si Si N N N N Si Si Si N N N N Cu Cu Cu Cu Cu Cu Cu Cu Cu Si Si Si N N N N Si Si Si N N N N Si Si Si N N N N Si Si Si N N N N Si Si Si N N N N Si Si Si N N N N Cu Cu Cu Cu Cu Cu Cu Cu Cu Cu Cu Cu Cu Cu Cu Cu Cu Cu Cu Cu Cu Cu Cu Cu Cu Cu Cu Cu Cu Cu Cu Cu Cu Cu Cu Cu Cu Cu Cu Cu Cu Cu Cu Cu Cu Cu Cu Cu Cu Sb", "lowest_form_A": [[0.22, 2.67, 22.4], [1.38, 5.42, 22.4], [-1.58, 5.06, 22.4], [0.01, 4.39, 22.44], [6.22, 1.98, 22.35], [2.78, 4.4, 22.35], [2.4, 0.21, 22.35], [3.6, 3.95, 23.8], [2.38, 1.15, 23.8], [5.42, 1.49, 23.8], [3.8, 2.2, 23.8], [-2.41, 4.61, 23.84], [1.02, 2.18, 23.84], [1.41, 6.37, 23.84], [2.53, 3.04, 25.83], [1.3, 5.21, 25.47], [3.7, 0.68, 25.83], [5.16, 2.87, 25.83], [3.75, 5.14, 25.85], [6.37, 0.77, 25.85], [0.07, 2.86, 25.47], [-1.35, 5.09, 25.47], [1.28, 0.68, 25.85], [0.22, 2.69, 13.65], [1.36, 5.53, 13.67], [-1.65, 5.07, 13.62], [-0.01, 4.43, 13.54], [6.2, 2.06, 13.67], [2.74, 4.55, 13.69], [2.4, 0.23, 13.61], [3.56, 3.99, 15.06], [2.41, 1.2, 15.06], [5.35, 1.58, 15.1], [3.77, 2.26, 14.99], [-2.42, 4.64, 15.12], [1.01, 2.22, 15.12], [1.33, 6.44, 15.16], [0.19, 2.71, 16.57], [1.38, 5.46, 16.58], [-1.59, 5.11, 16.56], [-0.0, 4.42, 16.54], [6.19, 2.01, 16.56], [2.78, 4.45, 16.56], [2.38, 0.26, 16.54], [3.59, 3.94, 18.0], [2.4, 1.19, 18.0], [5.37, 1.54, 18.01], [3.79, 2.23, 17.99], [-2.41, 4.65, 18.01], [1.0, 2.2, 18.01], [1.4, 6.39, 18.03], [0.2, 2.69, 19.48], [1.38, 5.43, 19.48], [-1.58, 5.09, 19.47], [0.0, 4.4, 19.48], [6.2, 1.98, 19.47], [2.79, 4.42, 19.46], [2.39, 0.24, 19.45], [3.6, 3.92, 20.91], [2.41, 1.18, 20.91], [5.38, 1.52, 20.91], [3.8, 2.2, 20.93], [-2.4, 4.63, 20.92], [1.01, 2.19, 20.92], [1.41, 6.37, 20.93], [3.8, 2.16, 1.98], [2.5, 4.38, 1.97], [1.26, 6.53, 1.94], [-1.21, 2.18, 1.96], [-2.51, 4.35, 1.95], [0.01, -0.02, 2.01], [1.27, 2.18, 1.95], [0.01, 4.35, 1.67], [-1.26, 6.49, 1.95], [5.08, 1.41, 4.0], [3.79, 3.6, 4.0], [2.53, 5.79, 4.02], [0.02, 1.42, 4.03], [-1.24, 3.61, 3.97], [-2.51, 5.78, 4.03], [2.53, 1.4, 4.0], [1.26, 3.61, 3.98], [0.02, 5.76, 3.97], [0.01, 2.85, 6.07], [-1.25, 5.02, 6.05], [1.27, 0.66, 6.09], [2.53, 2.85, 6.07], [1.27, 5.03, 6.07], [3.8, 0.65, 6.05], [5.07, 2.85, 6.04], [3.8, 5.03, 6.06], [6.33, 0.65, 6.06], [1.27, 2.1, 8.15], [0.02, 4.28, 8.12], [2.54, -0.12, 8.11], [3.82, 2.1, 8.09], [2.54, 4.29, 8.15], [5.08, -0.09, 8.12], [6.32, 2.08, 8.1], [-2.52, 4.29, 8.11], [0.01, -0.12, 8.13], [2.61, 1.28, 10.12], [0.02, 5.71, 10.16], [5.05, 1.36, 10.21], [3.86, 3.54, 10.21], [2.53, 5.74, 10.25], [-0.04, 1.28, 10.15], [-1.27, 3.54, 10.12], [-2.48, 5.73, 10.27], [6.26, 0.64, 12.26], [5.16, 3.0, 12.24], [3.93, 5.11, 12.26], [1.22, 1.01, 12.22], [3.81, 0.56, 12.22], [1.29, 3.42, 10.78]], "top_of_the_easiest_route_A": [[0.22, 2.67, 22.4], [1.38, 5.42, 22.4], [-1.58, 5.06, 22.4], [0.01, 4.39, 22.44], [6.22, 1.98, 22.35], [2.78, 4.4, 22.35], [2.4, 0.21, 22.35], [3.6, 3.95, 23.8], [2.38, 1.15, 23.8], [5.42, 1.49, 23.8], [3.8, 2.2, 23.8], [-2.41, 4.61, 23.84], [1.02, 2.18, 23.84], [1.41, 6.37, 23.84], [2.53, 3.04, 25.83], [1.3, 5.21, 25.47], [3.7, 0.68, 25.83], [5.16, 2.87, 25.83], [3.75, 5.14, 25.85], [6.37, 0.77, 25.85], [0.07, 2.86, 25.47], [-1.35, 5.09, 25.47], [1.28, 0.68, 25.85], [0.21, 2.62, 13.62], [1.44, 5.41, 13.59], [-1.61, 5.05, 13.62], [0.02, 4.38, 13.45], [6.16, 2.03, 13.66], [2.74, 4.31, 13.68], [2.34, 0.19, 13.69], [3.59, 3.9, 15.09], [2.34, 1.12, 15.12], [5.36, 1.49, 15.08], [3.75, 2.15, 14.97], [-2.4, 4.57, 15.12], [0.98, 2.18, 15.13], [1.39, 6.34, 15.1], [0.16, 2.66, 16.57], [1.39, 5.39, 16.55], [-1.59, 5.05, 16.57], [-0.01, 4.38, 16.54], [6.17, 1.95, 16.55], [2.79, 4.38, 16.56], [2.36, 0.21, 16.58], [3.59, 3.9, 18.01], [2.38, 1.16, 18.02], [5.36, 1.49, 18.01], [3.78, 2.18, 17.99], [-2.42, 4.6, 18.03], [0.98, 2.17, 18.02], [1.4, 6.34, 18.01], [0.19, 2.67, 19.48], [1.38, 5.41, 19.47], [-1.59, 5.06, 19.48], [-0.0, 4.38, 19.48], [6.19, 1.96, 19.46], [2.78, 4.39, 19.46], [2.38, 0.22, 19.47], [3.6, 3.91, 20.91], [2.4, 1.17, 20.91], [5.38, 1.5, 20.91], [3.79, 2.19, 20.93], [-2.41, 4.61, 20.93], [1.0, 2.18, 20.92], [1.4, 6.35, 20.92], [3.82, 2.21, 1.97], [2.52, 4.43, 1.96], [1.28, 6.58, 1.94], [-1.18, 2.23, 1.95], [-2.48, 4.4, 1.94], [0.03, 0.02, 2.0], [1.29, 2.22, 1.94], [0.03, 4.4, 1.66], [-1.24, 6.54, 1.96], [5.12, 1.5, 4.0], [3.84, 3.7, 3.99], [2.57, 5.88, 4.01], [0.05, 1.5, 4.02], [-1.19, 3.7, 3.96], [-2.47, 5.87, 4.01], [2.57, 1.49, 4.0], [1.3, 3.7, 3.96], [0.05, 5.85, 3.96], [0.07, 2.98, 6.05], [-1.19, 5.16, 6.04], [1.33, 0.78, 6.07], [2.58, 2.98, 6.04], [1.33, 5.16, 6.05], [3.86, 0.77, 6.04], [5.13, 2.98, 6.03], [3.86, 5.17, 6.06], [6.39, 0.78, 6.06], [1.33, 2.26, 8.11], [0.1, 4.46, 8.09], [2.6, 0.04, 8.12], [3.88, 2.26, 8.05], [2.63, 4.47, 8.11], [5.16, 0.07, 8.11], [6.41, 2.25, 8.1], [-2.45, 4.46, 8.09], [0.08, 0.07, 8.16], [1.35, 3.79, 10.14], [0.17, 5.88, 10.2], [5.19, 1.57, 10.15], [3.95, 3.75, 10.17], [2.62, 5.91, 10.22], [0.0, 1.58, 10.31], [-1.13, 3.77, 10.07], [-2.45, 5.84, 10.3], [3.29, 1.96, 12.8], [6.1, 0.59, 12.25], [5.36, 3.14, 12.16], [3.86, 5.07, 12.28], [1.05, 0.83, 12.35], [2.63, 1.54, 10.37]]}, "notes_on_the_results": {"doubts": ["For Sb as an interstitial, or on a site beside an interstitial Cu atom, at the interface: its highest hop along [-101] moves 3 atoms at once, by 6.2 Å in all, in a cell only 7.6 Å wide, so its barrier may depend on that width.", "For Sb as an interstitial, or on a site beside an interstitial Cu atom, at the interface: its highest hop along [1-21] moves 3 atoms at once, by 6.2 Å in all, in a cell only 7.6 Å wide, so its barrier may depend on that width."]}, "run_times": ["search for forms and paths on the learned potential PET-MAD, 26 runs (107 to 117 atoms): 3 to 4,158 s each on 8 vCPUs (AMD EPYC, Intel Xeon).", "search for forms and paths on the learned potential PET-MAD, 2 runs (115 to 117 atoms): 982 to 3,130 s each on 16 vCPUs (AMD EPYC, Intel Xeon).", "force constants on the learned potential PET-MAD, from which DFT's optimiser starts, 20 runs (115 to 117 atoms): 32 to 188 s each on 8 vCPUs (AMD EPYC, Intel Xeon).", "r²SCAN relaxations of forms, paths and saddles in the DFT code, 28 runs (115 to 117 atoms): 9 to 128 s each on one H100.", "r²SCAN single point, with a search for lower electronic states, in the DFT code, 20 runs (107 to 117 atoms): 30 to 42 s each on one H100.", "PBEsol stresses of the perfect crystal, for its lattice, in the DFT code (1 atoms): 4 s on 16 vCPUs (AMD EPYC).", "PBEsol single point, with a search for lower electronic states, in the DFT code, 10 runs (107 to 117 atoms): 19 to 26 s each on one H100.", "RPBE stresses of the perfect crystal, for its lattice, in the DFT code (1 atoms): 5 s on 16 vCPUs (AMD EPYC).", "RPBE single point, with a search for lower electronic states, in the DFT code, 10 runs (107 to 117 atoms): 20 to 28 s each on one H100.", "r²SCAN relaxations of forms, paths and saddles in the DFT code, 6 runs (107 to 117 atoms): 266 to 6,674 s each on 8 vCPUs (AMD EPYC 9755).", "r²SCAN single point, with a search for lower electronic states, in the DFT code (116 atoms): 39 s on one H200.", "PBEsol single point, with a search for lower electronic states, in the DFT code (116 atoms): 24 s on one H200.", "RPBE single point, with a search for lower electronic states, in the DFT code (116 atoms): 19 s on one H200."]}